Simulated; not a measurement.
{"formula": "FeSn2", "space_group": "Fddd", "property": "electric field gradients and quadrupole couplings", "method": {"name": "r²SCAN", "program": "dft", "known_error": "In our tests on 74 crystals, none a known magnet or with a U, 83 quadrupole couplings lay typically 10% from the measured ones, but small ones can be far off, and in four salts with nearly degenerate d orbitals Fe's Mössbauer splittings were mostly 1.6 to 3 times too large."}, "notes": ["The gradients are for atoms at rest. Vzz is the tensor's principal value of largest size. A site's number counts its element's sites in the structure's order.", "Spin–orbit coupling is left out, which can move the gradients at and beside Sn. In our tests it moved some heavy elements' by next to nothing, and Bi's in Bi₂Se₃ by over half.", "The gradients are those of the magnetic state, whose order, uneven filling of the orbitals or slight distortion can give a site a gradient or an asymmetry that the structure's symmetry forbids. Where it makes a site's atoms differ, the largest is given.", "The remaining notes are on the crystal's structure and ground state.", "r²SCAN puts the magnetic metals Cr, Fe and Co too low in energy beside many of their compounds, so one that has been made can seem unstable, most of all where that element is among its competing phases. r²SCAN puts grey tin, the reference for Sn, about 0.1 eV per atom too far below white tin, the metal (against the real difference in Mehl et al., arXiv:2010.07168). So a metal's formation energy can be about 0.1 eV too high for each Sn atom, as our fit to measured intermetallics also finds, with a wide scatter. That changes its energy above the hull only where elemental Sn is a competing phase.", "r²SCAN can give a metal moments that are too large, or that the real one lacks, and can choose the wrong order."], "caution": "Some of these results are doubtful; see the notes after them.", "structure": {"origin_choice": 2, "cell": {"a": 5.414, "b": 9.308, "c": 18.752}, "sites": [["Fe", "16g", 0.125, 0.125, 0.2511], ["Sn", "16f", 0.125, 0.2909, 0.125], ["Sn", "16g", 0.125, 0.125, 0.5443]], "relaxed_in": "r²SCAN", "starting_structure": "a calculated one from the Alexandria database"}, "values": {"sites": {"Fe": {"Vzz_1e21_V_per_m2": -1.2, "asymmetry": 0.39, "Vzz_axis": "at 23° to its shortest bond (to Fe)"}, "Sn1": {"Vzz_1e21_V_per_m2": -14.5, "asymmetry": 0.36}, "Sn2": {"Vzz_1e21_V_per_m2": -10.5, "asymmetry": 0.54}}}, "ground_state": {"method": "r²SCAN", "program": "dft", "energy_above_hull_meV_per_atom": 159, "magnetic_order": "ferromagnetic"}, "notes_on_the_results": {"notes": ["By Löwdin's projections, Fe's d orbitals hold 6.81 electrons, and dxy + dx²−y² − (dxz + dyz)/2 − dz² is +0.05, with z along the axis of Vzz. These counts move charge from anions to cations, so they compare only between sites with like neighbours, and to about 0.03 electron. A positive imbalance makes Vzz more positive, but uneven p orbitals, which aren't counted, often outweigh it.", "At Sn1 and Sn2, a coarser mesh of k-points may change the gradient by up to a quarter, or by 0.04 × 10²¹ V/m² where it is small.", "The remaining notes are on the crystal's structure and ground state.", "Another structure of this formula, a measured one (COD 8102963) in space group I4/mcm, lies 34 meV per atom below the crystal."]}, "run_times": {"this_property": ["r²SCAN single point with electric field gradients, 2 runs (12 atoms, spin-polarised): 35 s (384 k-points) and 75 s (768 k-points) on 16 vCPUs (AMD EPYC).", "r²SCAN single point (12 atoms, 384 k-points, spin-polarised): 58 s on 16 vCPUs (AMD EPYC).", "Together these used 45 vCPU-minutes."]}}